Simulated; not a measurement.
{"formula": "CoRuIr4", "space_group": "Cmc2_1", "property": "Mössbauer parameters", "of": {"nucleus": "193Ir"}, "method": {"name": "r²SCAN", "program": "dft", "known_error": "These runs use the DFT code's usual PAW data, as the ground state did."}, "notes": ["The hyperfine field rests on the calculated magnetic order, leaves out its orbital and dipolar parts, which can be as large, and isn't given as a value. It has hardly been tested at this nucleus, and may be several times off.", "Spin–orbit coupling is left out, which can move the gradients at and beside Ir. In our tests it moved some heavy elements' by next to nothing, and Bi's in Bi₂Se₃ by over half.", "The gradients are those of the magnetic state, whose order, uneven filling of the orbitals or slight distortion can give a site a gradient or an asymmetry that the structure's symmetry forbids.", "Where the asymmetry is near 1, the signs and Vzz's axis say little.", "The remaining notes are on the crystal's structure and ground state.", "r²SCAN puts the magnetic metals Cr, Fe and Co too low in energy beside many of their compounds, so one that has been made can seem unstable, most of all where that element is among its competing phases.", "r²SCAN can give a metal moments that are too large, or that the real one lacks, and can choose the wrong order."], "caution": "Some of these results are doubtful; see the notes after them.", "values": {"sites": {"Ir1": {"isomer_shift_mm_per_s": 0.48, "quadrupole_splitting_mm_per_s": 0.64, "Vzz_1e21_V_per_m2": 3.63, "asymmetry": 0.98, "contact_hyperfine_field_T": null}, "Ir2": {"isomer_shift_mm_per_s": 0.57, "quadrupole_splitting_mm_per_s": 0.92, "Vzz_1e21_V_per_m2": 5.17, "asymmetry": 0.98, "contact_hyperfine_field_T": null}, "Ir3": {"isomer_shift_mm_per_s": 0.49, "quadrupole_splitting_mm_per_s": -0.64, "Vzz_1e21_V_per_m2": -4.07, "asymmetry": 0.35, "Vzz_axis": "at 25° to its shortest bond (to Ir)", "contact_hyperfine_field_T": null}, "Ir4": {"isomer_shift_mm_per_s": 0.48, "quadrupole_splitting_mm_per_s": -0.68, "Vzz_1e21_V_per_m2": -4.09, "asymmetry": 0.72, "Vzz_axis": "along c", "contact_hyperfine_field_T": null}}, "mean_isomer_shift_mm_per_s": 0.5}, "structure": {"cell": {"a": 3.787, "b": 11.379, "c": 7.579}, "sites": [["Co", "4a", 0, 0.1647, 0], ["Ru", "4a", 0, 0.3322, 0.2493], ["Ir", "4a", 0, 0.0018, 0.7503], ["Ir", "4a", 0, 0.1669, 0.5003], ["Ir", "4a", 0, 0.3307, 0.7486], ["Ir", "4a", 0, 0.4984, 0.4989]], "relaxed_in": "r²SCAN", "starting_structure": "a calculated one from the Alexandria database"}, "ground_state": {"method": "r²SCAN", "program": "dft", "energy_above_hull_meV_per_atom": 56, "magnetic_order": "antiferromagnetic"}, "notes_on_the_results": {"notes": ["The parameters are for atoms at rest. Velocities are for the γ ray of 73 keV. The splitting has the sign of eQVzz, for the ground level's tabulated quadrupole moment Q of +751 mb (Stone, IAEA, INDC(NDS)-0833, 2021). A site's number counts its element's sites in the structure's order.", "At Ir1, a coarser mesh of k-points changes the quadrupole splitting by 0.04 mm/s.", "At Ir1 the asymmetry is so near 1 that the quadrupole splitting and Vzz have no sign.", "At Ir1 the calculation gives a contact hyperfine field of size 1.2 T.", "At Ir2 the asymmetry is so near 1 that the quadrupole splitting and Vzz have no sign.", "At Ir2 the calculation gives a contact hyperfine field of size 20.7 T.", "At Ir3, a coarser mesh of k-points changes the quadrupole splitting by 0.04 mm/s.", "At Ir3 the calculation gives a contact hyperfine field of size 19.8 T.", "At Ir4, a coarser mesh of k-points changes the quadrupole splitting by 0.05 mm/s.", "At Ir4 the calculation gives a contact hyperfine field of size 17.5 T.", "By Löwdin's projections in the DFT code, Ir2's d orbitals hold 7.83 electrons, and dxy + dx²−y² − (dxz + dyz)/2 − dz² is +0.01, with z along the axis of Vzz; Ir3's d orbitals hold 7.89 electrons, and dxy + dx²−y² − (dxz + dyz)/2 − dz² is +0.03, with z along the axis of Vzz; Ir4's d orbitals hold 7.86 electrons, and dxy + dx²−y² − (dxz + dyz)/2 − dz² is +0.01, with z along the axis of Vzz. These counts move charge from anions to cations, so they compare only between sites with like neighbours, and to about 0.03 electron. A positive imbalance makes Vzz more positive, but uneven p orbitals, which aren't counted, often outweigh it.", "The isomer shift is against Ir metal, from the density at the nucleus by a straight line that is fitted to the measured shifts of 7 sites. So few sites make the known error itself unsure, and five of them are complex ions, which we calculated in salts of our own choice."]}, "run_times": {"this_property": ["r²SCAN single point with electric field gradients (24 atoms, 576 k-points, spin-polarised): 4.9 min on 16 vCPUs (Intel Xeon).", "r²SCAN single point with electric field gradients on a coarser k-mesh as a check (24 atoms, 270 k-points, spin-polarised): 2.0 min on 16 vCPUs (Intel Xeon).", "r²SCAN single point (24 atoms, 270 k-points, spin-polarised): 2.0 min on 16 vCPUs (AMD EPYC).", "Together these used 2.4 vCPU-hours."]}}